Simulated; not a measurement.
{"material": "amorphous SiO₂/largely crystalline HfO₂ with an oxide layer of 75% Ce and 25% V", "family": "dipole layers between amorphous silica and largely crystalline hafnia", "design": {"dopant": "V", "codopant": "Ce", "share": 75}, "added_cations_1e14_per_cm2": {"Ce": 5.44, "V": 1.81}, "method": "Learned potentials made this structure. NEP89 quenched the two films, and PET-MAD relaxed them, and then, with every mass set to 25 u, melted the middle of the stack at 5000 K, held it at 3200 K for 4.5 ps, cooled it to 1400 K in 9 ps and then to 100 K, and relaxed it. r²SCAN at 500 eV (PAW, Γ point, dipole correction) then relaxed it for up to 12 steps, towards 0.12 eV/Å. Atoms tagged 0 stayed where the potentials put them, and those tagged 2 moved as one body. The undoped stacks' and crystalline oxides' values were calculated beforehand in the DFT code, with the same PAW files. A threshold shift is the vacuum step of a blank, which is the same stack with a layer of HfO₂, less this stack's.", "check_against_measurements": "This method missed its check: for six elements, differences between mean shifts were 0.32 V off, where 0.25 was allowed and predicting no change gives 0.44. That supports a large change's direction, and not its size. The other quantities are unchecked. No measured shift was compared for Ce. No measured shift was compared for V.", "limits": "There is no silicon channel, gate metal or fixed charge, and the layer was put at the interface by hand. The potentials have no explicit long-range electrostatics. PET-MAD's energies favour large dipoles more than r²SCAN's do, so it probably exaggerates differences between layers. The slab's free faces can set its gap. The melt's height is fixed by an assumed volume for each oxide, which the added thickness mostly repeats.", "note": "This is one small glass. Its step scatters from glass to glass by 0.6 to 1.2 V, depending on the layer, so only the mean of many is a prediction. A state's shares are as the DFT code divides it among the atoms, and another division would give other shares.", "zero_of_the_shifts": "The blank only adds HfO₂ to HfO₂, which should shift nothing, yet its vacuum step lies 0.26 ± 0.05 V from that of the stack with no layer, for an unknown cause. So the zero of these shifts is unsure by about that much, and those from the blank were mostly more negative than the measured ones.", "threshold_shift_of_all_cells_V": {"mean": -0.461, "standard_error": 0.061, "cells": 122, "mean_from_the_stack_with_no_layer": -0.198}, "r2SCAN": {"vacuum_step_hafnia_less_silica_eV": -1.08, "slab_gap_eV": 1.2, "highest_filled_state_shares": {"O": 0.93, "Si": 0.01, "Hf": 0.01, "Ce": 0.03, "V": 0.01}, "lowest_empty_state_shares": {"O": 0.03, "Si": 0.0, "Hf": 0.0, "Ce": 0.96, "V": 0.0}, "threshold_shift_V": -0.609, "largest_force_left_eV_per_angstrom": 0.09, "dopants": {"Ce": {"effective_coordination_number": 4.74, "oxygen_bond_angstrom": 2.22, "share_of_its_oxygens_on_Si": 0.48, "share_of_its_oxygens_on_Hf": 0.22}, "V": {"effective_coordination_number": 4.17, "oxygen_bond_angstrom": 1.746, "share_of_its_oxygens_on_Si": 0.33, "share_of_its_oxygens_on_Hf": 0.0}}, "Si_O_Si_bridges": 40, "oxygens_on_one_Si": 16, "O_O_bonds": 0}, "structure_from_the_learned_potentials": {"cell_angstrom": [10.5, 10.5, 30.0], "elements": "O O O O O O O O O Si O O Si Si O Si Si Si O O O O O O O Si O O O O O Si O O O O O O O O O O Si Si Si O Si O O O Si O O O Si Si O O Si Si Si O Si O Si Si O O Si O Si Si O Hf O O O O O O O Hf Hf O O O Hf Hf O Hf O O O Hf Hf O Hf O O O Hf O O O O O O Hf O O O O Hf O O Hf O Hf Hf O O O O Hf O Hf O O O O O Hf O Hf Hf O Hf Hf O Hf O Hf O O O O O O O O O Ce O V O Ce O O Ce O Ce Ce O O Ce O V O O", "tags": "1001000100101011101011011101100011011110001100100000001011101111101100002221211212211121211222111111121212112122211111221221121112222212212221221111111111111111111111111", "positions_angstrom": [[2.976, 1.448, 10.788], [7.977, 2.748, 7.07], [0.426, 9.484, 7.652], [2.089, 6.3, 12.58], [2.584, 2.646, 5.943], [4.185, 0.449, 6.404], [9.515, 9.741, 5.466], [1.564, 5.907, 10.02], [2.039, 4.202, 7.969], [7.746, 1.691, 8.266], [0.262, 10.065, 12.455], [6.371, 1.012, 7.809], [2.34, 0.553, 9.599], [0.568, 9.525, 6.026], [4.271, 3.028, 12.588], [5.206, 4.723, 9.797], [1.415, 5.307, 11.512], [9.56, 9.828, 8.44], [5.361, 10.485, 10.818], [1.297, 8.131, 5.529], [8.423, 6.07, 10.405], [3.12, 9.641, 9.71], [8.597, 4.931, 5.829], [9.942, 7.356, 19.026], [8.243, 3.751, 11.708], [3.444, 2.903, 11.185], [0.085, 3.268, 6.441], [7.987, 6.111, 12.922], [5.483, 5.107, 11.446], [8.351, 9.051, 7.685], [9.152, 0.88, 8.27], [5.559, 10.349, 7.062], [6.171, 7.513, 14.552], [10.375, 5.154, 11.955], [2.138, 6.81, 7.704], [0.814, 0.476, 10.018], [9.437, 9.444, 10.036], [6.841, 1.645, 12.293], [2.164, 3.87, 11.388], [9.245, 4.48, 8.413], [2.243, 1.184, 8.095], [7.773, 6.522, 7.78], [8.781, 5.267, 11.802], [2.725, 6.025, 14.066], [9.147, 3.828, 6.904], [1.614, 5.299, 5.646], [8.056, 10.14, 17.344], [8.038, 7.598, 5.443], [1.598, 0.23, 5.693], [6.657, 4.666, 9.04], [1.607, 3.85, 6.451], [4.051, 5.562, 8.962], [10.165, 6.702, 6.809], [6.602, 9.758, 5.922], [7.959, 2.23, 11.276], [1.216, 6.734, 6.369], [1.933, 4.744, 14.691], [2.686, 7.33, 15.017], [4.72, 9.312, 9.845], [2.69, 1.112, 6.526], [5.124, 4.351, 12.975], [10.089, 0.562, 19.117], [10.167, 0.028, 11.041], [5.159, 7.902, 10.51], [2.844, 0.759, 17.504], [8.066, 5.465, 8.96], [4.479, 3.292, 9.984], [9.285, 1.341, 11.343], [8.619, 6.443, 6.407], [5.19, 9.317, 8.294], [2.451, 5.576, 8.717], [8.099, 9.102, 6.073], [5.629, 3.974, 22.74], [4.16, 7.474, 24.127], [2.864, 2.228, 24.502], [4.675, 7.5, 18.703], [5.306, 9.224, 24.552], [9.61, 5.597, 20.689], [9.607, 2.296, 20.784], [8.159, 3.976, 22.55], [8.836, 0.701, 14.066], [6.746, 5.724, 23.03], [1.495, 2.227, 23.027], [4.373, 2.244, 20.606], [1.78, 9.221, 20.901], [2.07, 10.467, 18.747], [1.496, 9.226, 23.025], [0.595, 5.655, 19.177], [0.057, 2.224, 24.554], [3.249, 0.529, 20.448], [4.815, 9.141, 13.012], [2.865, 9.229, 24.5], [2.863, 5.73, 24.501], [4.159, 0.474, 24.13], [8.448, 3.942, 20.423], [6.588, 9.378, 16.989], [3.348, 4.065, 20.446], [8.427, 0.963, 16.537], [4.363, 5.827, 20.55], [7.045, 5.71, 20.865], [5.98, 9.018, 19.105], [2.909, 7.476, 22.542], [0.714, 1.85, 14.458], [5.304, 5.724, 24.552], [9.906, 3.875, 18.788], [8.114, 5.727, 24.506], [4.209, 1.02, 18.437], [5.804, 2.443, 18.902], [0.379, 3.977, 22.74], [7.001, 9.218, 20.892], [0.38, 7.476, 22.739], [0.058, 9.226, 24.552], [9.41, 7.476, 24.132], [1.91, 4.005, 19.106], [7.154, 4.011, 18.915], [5.892, 5.745, 19.018], [9.527, 9.192, 20.753], [0.408, 9.162, 19.287], [4.158, 3.973, 24.13], [8.16, 0.476, 22.548], [7.047, 2.134, 20.737], [8.116, 2.228, 24.507], [8.161, 7.475, 22.548], [0.592, 2.32, 19.24], [1.838, 5.85, 20.863], [6.747, 2.226, 23.032], [4.367, 9.354, 20.388], [7.204, 7.448, 18.991], [1.794, 2.06, 20.845], [2.909, 0.476, 22.544], [5.631, 0.476, 22.74], [9.412, 0.474, 24.131], [0.381, 0.476, 22.736], [1.495, 5.727, 23.026], [3.194, 7.532, 20.287], [5.306, 2.225, 24.557], [6.747, 9.225, 23.03], [8.531, 0.54, 20.512], [5.633, 7.475, 22.739], [9.409, 3.975, 24.134], [8.115, 9.228, 24.505], [8.503, 7.364, 20.502], [2.907, 3.976, 22.546], [0.057, 5.726, 24.555], [7.371, 0.245, 18.811], [6.433, 5.776, 16.979], [5.868, 0.396, 14.333], [8.934, 3.831, 15.461], [4.642, 4.059, 18.795], [7.259, 9.411, 12.338], [0.657, 5.618, 17.062], [0.506, 7.673, 16.219], [9.358, 9.191, 17.493], [6.037, 10.494, 12.511], [1.847, 7.561, 18.776], [4.835, 9.112, 15.287], [3.292, 10.337, 16.264], [0.404, 9.652, 15.184], [0.54, 3.648, 15.852], [4.277, 5.588, 13.642], [7.557, 5.766, 15.357], [7.237, 2.106, 15.194], [6.321, 4.062, 13.996], [6.119, 2.332, 16.878], [6.104, 7.388, 12.37], [7.459, 2.227, 9.749], [10.448, 0.359, 14.072], [1.759, 1.988, 17.318], [9.44, 6.917, 15.307]]}, "structure_after_r2SCAN": {"cell_angstrom": [10.5, 10.5, 30.0], "elements": "O O O O O O O O O Si O O Si Si O Si Si Si O O O O O O O Si O O O O O Si O O O O O O O O O O Si Si Si O Si O O O Si O O O Si Si O O Si Si Si O Si O Si Si O O Si O Si Si O Hf O O O O O O O Hf Hf O O O Hf Hf O Hf O O O Hf Hf O Hf O O O Hf O O O O O O Hf O O O O Hf O O Hf O Hf Hf O O O O Hf O Hf O O O O O Hf O Hf Hf O Hf Hf O Hf O Hf O O O O O O O O O Ce O V O Ce O O Ce O Ce Ce O O Ce O V O O", "tags": "1001000100101011101011011101100011011110001100100000001011101111101100002221211212211121211222111111121212112122211111221221121112222212212221221111111111111111111111111", "positions_angstrom": [[2.954, 1.405, 10.767], [7.977, 2.748, 7.07], [0.426, 9.484, 7.652], [2.208, 6.282, 12.546], [2.584, 2.646, 5.943], [4.185, 0.449, 6.404], [9.515, 9.741, 5.466], [1.569, 5.91, 10.017], [2.039, 4.202, 7.969], [7.746, 1.691, 8.266], [0.393, 9.952, 12.356], [6.371, 1.012, 7.809], [2.322, 0.517, 9.574], [0.568, 9.525, 6.026], [4.319, 2.931, 12.521], [5.197, 4.685, 9.76], [1.476, 5.298, 11.504], [9.56, 9.828, 8.44], [5.314, 10.424, 10.808], [1.297, 8.131, 5.529], [8.456, 6.038, 10.404], [3.078, 9.59, 9.681], [8.597, 4.931, 5.829], [10.281, 7.17, 18.745], [8.344, 3.68, 11.699], [3.459, 2.853, 11.135], [0.085, 3.268, 6.441], [8.02, 6.033, 12.871], [5.518, 5.026, 11.404], [8.351, 9.051, 7.685], [9.152, 0.88, 8.27], [5.559, 10.349, 7.062], [6.254, 7.369, 14.424], [10.441, 5.154, 11.966], [2.138, 6.81, 7.704], [0.786, 0.464, 9.948], [9.439, 9.393, 10.02], [6.906, 1.555, 12.286], [2.212, 3.856, 11.362], [9.245, 4.48, 8.413], [2.243, 1.184, 8.095], [7.773, 6.522, 7.78], [8.851, 5.208, 11.771], [2.84, 5.908, 14.017], [9.147, 3.828, 6.904], [1.614, 5.299, 5.646], [8.301, 10.012, 17.12], [8.038, 7.598, 5.443], [1.598, 0.23, 5.693], [6.657, 4.666, 9.04], [1.607, 3.85, 6.451], [4.051, 5.562, 8.962], [10.165, 6.702, 6.809], [6.602, 9.758, 5.922], [8.01, 2.167, 11.266], [1.216, 6.734, 6.369], [2.009, 4.616, 14.542], [2.87, 7.192, 14.99], [4.673, 9.265, 9.819], [2.69, 1.112, 6.526], [5.197, 4.23, 12.913], [10.414, 0.308, 18.894], [10.199, -0.038, 11.005], [5.103, 7.834, 10.45], [3.061, 0.611, 17.292], [8.066, 5.465, 8.96], [4.472, 3.25, 9.918], [9.322, 1.262, 11.365], [8.619, 6.443, 6.407], [5.19, 9.317, 8.294], [2.451, 5.576, 8.717], [8.099, 9.102, 6.073], [6.036, 3.727, 22.509], [4.567, 7.228, 23.896], [3.271, 1.981, 24.271], [5.002, 7.27, 18.514], [5.713, 8.977, 24.322], [9.976, 5.372, 20.422], [9.97, 2.074, 20.555], [8.566, 3.729, 22.319], [8.859, 0.215, 13.977], [7.153, 5.477, 22.8], [1.902, 1.98, 22.796], [4.767, 1.989, 20.4], [2.17, 8.98, 20.677], [2.375, 10.256, 18.534], [1.904, 8.979, 22.794], [0.947, 5.441, 18.973], [0.465, 1.977, 24.323], [3.617, 0.313, 20.215], [4.862, 8.98, 12.931], [3.272, 8.982, 24.269], [3.27, 5.484, 24.27], [4.567, 0.227, 23.899], [8.785, 3.712, 20.177], [6.829, 9.238, 16.778], [3.675, 3.804, 20.215], [8.703, 0.874, 16.389], [4.714, 5.574, 20.353], [7.429, 5.464, 20.638], [6.346, 8.757, 18.888], [3.317, 7.229, 22.312], [0.601, 1.721, 14.355], [5.712, 5.477, 24.322], [10.224, 3.627, 18.508], [8.521, 5.48, 24.275], [4.423, 0.922, 18.178], [6.128, 2.202, 18.702], [0.786, 3.73, 22.51], [7.397, 8.947, 20.64], [0.788, 7.23, 22.509], [0.465, 8.979, 24.322], [9.818, 7.229, 23.902], [2.221, 3.774, 18.874], [7.469, 3.775, 18.67], [6.187, 5.491, 18.838], [9.9, 8.955, 20.563], [0.784, 8.943, 19.146], [4.566, 3.727, 23.9], [8.567, 0.229, 22.317], [7.431, 1.915, 20.514], [8.523, 1.981, 24.276], [8.568, 7.228, 22.317], [0.909, 2.096, 19.038], [2.212, 5.604, 20.635], [7.154, 1.979, 22.802], [4.74, 9.158, 20.13], [7.546, 7.174, 18.732], [2.179, 1.85, 20.607], [3.316, 0.23, 22.313], [6.039, 0.229, 22.509], [9.819, 0.228, 23.9], [0.788, 0.229, 22.505], [1.902, 5.481, 22.796], [3.564, 7.293, 20.078], [5.713, 1.978, 24.326], [7.155, 8.979, 22.799], [8.884, 0.311, 20.286], [6.041, 7.228, 22.508], [9.817, 3.728, 23.903], [8.522, 8.982, 24.274], [8.852, 7.136, 20.254], [3.314, 3.729, 22.315], [0.464, 5.479, 24.324], [7.652, 0.058, 18.614], [6.471, 5.554, 16.784], [5.937, 0.223, 14.239], [8.99, 3.699, 15.309], [4.956, 3.81, 18.598], [7.287, 9.301, 12.175], [0.881, 5.416, 16.874], [0.592, 7.512, 16.121], [9.55, 8.995, 17.232], [6.078, 10.381, 12.44], [2.192, 7.314, 18.591], [4.944, 8.91, 15.187], [3.438, 10.18, 16.034], [0.629, 9.466, 15.041], [0.608, 3.508, 15.744], [4.382, 5.461, 13.611], [7.658, 5.602, 15.208], [7.431, 1.915, 14.979], [6.427, 3.922, 13.88], [6.334, 2.091, 16.66], [6.134, 7.297, 12.252], [7.474, 2.216, 9.756], [10.507, 0.14, 13.988], [1.938, 1.786, 17.09], [9.571, 6.694, 15.179]]}, "run_times": ["melt and quench of 2 cells with the learned potential PET-MAD, 64 runs (169 atoms): 2,076 to 7,426 s each on 4 vCPUs (AMD EPYC, Intel Xeon).", "r²SCAN relaxation, 126 runs (169 atoms): 527 to 4,284 s each on 16 vCPUs (AMD EPYC, Intel Xeon).", "HSE06 single point, 4 runs (169 atoms): 1,064 to 1,341 s each on 16 vCPUs (AMD EPYC, Intel Xeon).", "r²SCAN relaxation, with no result as it passed its time limit: 21,604 s on 16 vCPUs (Intel Xeon)."]}